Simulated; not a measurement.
{"formula": "Nb2CoIr5", "space_group": "Amm2", "property": "altermagnetism and spin splitting", "method": {"name": "r²SCAN", "program": "dft", "known_error": "Its classing of a given order agreed with a second analysis for all 137 antiferromagnets in our tests, so it is as sure as the calculated order and structure."}, "notes": ["The values leave out spin–orbit coupling.", "The remaining notes are on the crystal's structure and ground state.", "r²SCAN puts the magnetic metals Cr, Fe and Co too low in energy beside many of their compounds, so one that has been made can seem unstable, most of all where that element is among its competing phases.", "r²SCAN can give a metal moments that are too large, or that the real one lacks, and can choose the wrong order."], "structure": {"cell": {"a": 4.417, "b": 5.518, "c": 9.52}, "sites": [["Nb", "2a", 0, 0, 0], ["Nb", "2b", 0.5, 0, 0.3342], ["Co", "2a", 0, 0, 0.5015], ["Ir", "2b", 0.5, 0, 0.8283], ["Ir", "4d", 0, 0.2448, 0.7484], ["Ir", "4e", 0.5, 0.242, 0.5805]], "relaxed_in": "r²SCAN", "starting_structure": "a calculated one from the Open Quantum Materials Database"}, "values": {"is_altermagnet": false, "largest_spin_moment_within_a_sphere_μB": 1.6}, "ground_state": {"method": "r²SCAN", "program": "dft", "energy_above_hull_meV_per_atom": 8, "magnetic_order": "antiferromagnetic"}, "notes_on_the_results": {"notes": ["In the calculated order, spins are parallel out to 4.42 Å, and opposed in all of the Co–Co pairs at 5.50 Å and in none at 5.52 Å. The real crystal's pattern can be another.", "It isn't an altermagnet, since a translation takes one spin's atoms to the other's, which makes the two spins' bands the same at every k-point. None of the orders that were searched is one."]}}